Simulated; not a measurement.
{"series": "water at one passivated site (at H109, a dangling bond on Si, backed by two Si and one Ge (a model of the Pb1 centre)) in a stack of SiO₂ on strained Si₀.₇₅Ge₀.₂₅(001), by the passivant", "what_changes": "the passivant", "about": "These values are gathered from the members' own records, and the series may have further members that aren't given here. A pair of members is compared in the methods that have both. The methods disagree on it if two put it in opposite orders, each by more than any stated margin, and it's otherwise too close to tell if one is within that margin. Signs are counted likewise. A percentage is null where the mean size is within the margin. Agreement between methods doesn't show that they're right.", "quantities": [{"quantity": "the barrier from the start, in eV", "methods_and_checks": [{"for": ["Cl", "F"], "about": "Plane-wave PAW DFT, with waves that fade out about a cutoff of 510 eV and end at 561, the one k-point (¼, ¼, ¼) and 0.01 eV of Gaussian smearing. A learned potential proposed each route, and r²SCAN and HSE06 each relaxed its ends and its elastic band, unless a member's note says otherwise. The other hybrids are single points on HSE06's path, and the other functionals on r²SCAN's. Each member has its own lowest route, so the partner atoms can differ, as well as what the series changes. A route has a start and an end. Each is this route's own local minimum, with the reactants or the products side by side, and their lowest form can lie well under it. A site alone was relaxed once from the clean stack's structure, with no search for lower forms. Against 10 measured activation energies of H₂'s reaction with dangling bonds and of the H's loss, with zero-point terms, HSE06 was 0.35 eV off on average (16% of their size). That missed our marks, but beat predicting no change between like cases. The others' mean misses were: HISS 0.36 eV (17%), r²SCAN 0.39 eV (18%). At the Si and Ge of a channel, its barriers counted from H₂ in the gas were on average 0.33 eV too low (21%), and its energies to free an H atom 0.48 eV too high (18%). Some of the measured barriers count from H₂ dissolved in the oxide, which could move that first error by 0.1 eV (6%) either way. Those are all in Si, SiGe, SiC or SiO₂, and no other material's, passivant's or step's energy was checked. On SiO₂ on strained Si₀.₇₅Ge₀.₂₅(001): The disorder of so small a cell leaves a built-in field of about 0.5 V/nm in the film, in HSE06, which shifts its levels with depth. The alloy's order has two planes of pure Si and two of half Ge in turn, which a trend with depth will follow. The three planes beside interface 2 have no Ge."}, {"for": ["H"], "about": "Plane-wave PAW DFT, with waves that fade out about a cutoff of 510 eV and end at 561, the one k-point (¼, ¼, ¼) and 0.01 eV of Gaussian smearing. A learned potential proposed each route, and r²SCAN and HSE06 each relaxed its ends and its elastic band, unless a member's note says otherwise. The other hybrids are single points on HSE06's path, and the other functionals on r²SCAN's. Each member has its own lowest route, so the partner atoms can differ, as well as what the series changes. A route has a start and an end. Each is this route's own local minimum, with the reactants or the products side by side, and their lowest form can lie well under it. Against 10 measured activation energies of H₂'s reaction with dangling bonds and of the H's loss, with zero-point terms, HSE06 was 0.35 eV off on average (16% of their size). That missed our marks, but beat predicting no change between like cases. The others' mean misses were: HISS 0.36 eV (17%), r²SCAN 0.39 eV (18%). At the Si and Ge of a channel, its barriers counted from H₂ in the gas were on average 0.33 eV too low (21%), and its energies to free an H atom 0.48 eV too high (18%). Some of the measured barriers count from H₂ dissolved in the oxide, which could move that first error by 0.1 eV (6%) either way. Those are all in Si, SiGe, SiC or SiO₂, and no other material's, passivant's or step's energy was checked. On SiO₂ on strained Si₀.₇₅Ge₀.₂₅(001): The disorder of so small a cell leaves a built-in field of about 0.5 V/nm in the film, in HSE06, which shifts its levels with depth. The alloy's order has two planes of pure Si and two of half Ge in turn, which a trend with depth will follow. The three planes beside interface 2 have no Ge."}], "members": [{"member": "Cl", "note": "In r²SCAN the program warned that an end may lie above its minimum, which would make the barrier from it too low.", "HSE06": 1.24, "HISS": 1.3, "r²SCAN": 1.18, "r²SCAN+rVV10": 1.14, "RPBE": 1.42}, {"member": "F", "note": "In HSE06 and r²SCAN the top still has the start's bonds unstretched. They change between other images, where a top of their own wasn't climbed, and could be higher.", "HSE06": 1.37, "HISS": 1.43, "r²SCAN": 1.39, "r²SCAN+rVV10": 1.38, "RPBE": 1.43}, {"member": "H", "note": "In r²SCAN another route's end, with the products placed otherwise, lies 0.62 eV under this one's, so the barrier from there is that much higher.", "HSE06": 2.15, "HISS": 2.35, "r²SCAN": 2.07, "r²SCAN+rVV10": 2.05, "RPBE": 1.98}], "agreement": {"margin": 0.05, "all methods": {"on_each_member's_sign": {"agree": 3, "disagree": 0}, "on_each_pair's_order": {"agree": 2, "disagree": 0, "too_close_to_tell": 1}}, "HISS against HSE06": {"on_each_member's_sign": {"agree": 3, "disagree": 0}, "on_each_pair's_order": {"agree": 3, "disagree": 0}, "mean_difference": 0.107, "mean_absolute_difference_as_percent_of_the_mean_size": 6.7, "mean_absolute_difference_in_changes_between_members_as_percent_of_their_mean_size": 15.4}, "r²SCAN against HSE06": {"on_each_member's_sign": {"agree": 3, "disagree": 0}, "on_each_pair's_order": {"agree": 3, "disagree": 0}, "mean_difference": -0.04, "mean_absolute_difference_as_percent_of_the_mean_size": 3.4, "mean_absolute_difference_in_changes_between_members_as_percent_of_their_mean_size": 11.0}, "r²SCAN+rVV10 against HSE06": {"on_each_member's_sign": {"agree": 3, "disagree": 0}, "on_each_pair's_order": {"agree": 3, "disagree": 0}, "mean_difference": -0.0633, "mean_absolute_difference_as_percent_of_the_mean_size": 4.4, "mean_absolute_difference_in_changes_between_members_as_percent_of_their_mean_size": 12.1}, "RPBE against HSE06": {"on_each_member's_sign": {"agree": 3, "disagree": 0}, "on_each_pair's_order": {"agree": 2, "disagree": 0, "too_close_to_tell": 1}, "mean_difference": 0.0233, "mean_absolute_difference_as_percent_of_the_mean_size": 8.6, "mean_absolute_difference_in_changes_between_members_as_percent_of_their_mean_size": 38.5}}}, {"quantity": "the reverse barrier, in eV", "methods_and_checks": [{"for": ["Cl", "F"], "about": "Plane-wave PAW DFT, with waves that fade out about a cutoff of 510 eV and end at 561, the one k-point (¼, ¼, ¼) and 0.01 eV of Gaussian smearing. A learned potential proposed each route, and r²SCAN and HSE06 each relaxed its ends and its elastic band, unless a member's note says otherwise. The other hybrids are single points on HSE06's path, and the other functionals on r²SCAN's. Each member has its own lowest route, so the partner atoms can differ, as well as what the series changes. A route has a start and an end. Each is this route's own local minimum, with the reactants or the products side by side, and their lowest form can lie well under it. A site alone was relaxed once from the clean stack's structure, with no search for lower forms. Against 10 measured activation energies of H₂'s reaction with dangling bonds and of the H's loss, with zero-point terms, HSE06 was 0.35 eV off on average (16% of their size). That missed our marks, but beat predicting no change between like cases. The others' mean misses were: HISS 0.36 eV (17%), r²SCAN 0.39 eV (18%). At the Si and Ge of a channel, its barriers counted from H₂ in the gas were on average 0.33 eV too low (21%), and its energies to free an H atom 0.48 eV too high (18%). Some of the measured barriers count from H₂ dissolved in the oxide, which could move that first error by 0.1 eV (6%) either way. Those are all in Si, SiGe, SiC or SiO₂, and no other material's, passivant's or step's energy was checked. On SiO₂ on strained Si₀.₇₅Ge₀.₂₅(001): The disorder of so small a cell leaves a built-in field of about 0.5 V/nm in the film, in HSE06, which shifts its levels with depth. The alloy's order has two planes of pure Si and two of half Ge in turn, which a trend with depth will follow. The three planes beside interface 2 have no Ge."}, {"for": ["H"], "about": "Plane-wave PAW DFT, with waves that fade out about a cutoff of 510 eV and end at 561, the one k-point (¼, ¼, ¼) and 0.01 eV of Gaussian smearing. A learned potential proposed each route, and r²SCAN and HSE06 each relaxed its ends and its elastic band, unless a member's note says otherwise. The other hybrids are single points on HSE06's path, and the other functionals on r²SCAN's. Each member has its own lowest route, so the partner atoms can differ, as well as what the series changes. A route has a start and an end. Each is this route's own local minimum, with the reactants or the products side by side, and their lowest form can lie well under it. Against 10 measured activation energies of H₂'s reaction with dangling bonds and of the H's loss, with zero-point terms, HSE06 was 0.35 eV off on average (16% of their size). That missed our marks, but beat predicting no change between like cases. The others' mean misses were: HISS 0.36 eV (17%), r²SCAN 0.39 eV (18%). At the Si and Ge of a channel, its barriers counted from H₂ in the gas were on average 0.33 eV too low (21%), and its energies to free an H atom 0.48 eV too high (18%). Some of the measured barriers count from H₂ dissolved in the oxide, which could move that first error by 0.1 eV (6%) either way. Those are all in Si, SiGe, SiC or SiO₂, and no other material's, passivant's or step's energy was checked. On SiO₂ on strained Si₀.₇₅Ge₀.₂₅(001): The disorder of so small a cell leaves a built-in field of about 0.5 V/nm in the film, in HSE06, which shifts its levels with depth. The alloy's order has two planes of pure Si and two of half Ge in turn, which a trend with depth will follow. The three planes beside interface 2 have no Ge."}], "members": [{"member": "Cl", "note": "In r²SCAN the program warned that an end may lie above its minimum, which would make the barrier from it too low.", "HSE06": 0.67, "HISS": 0.76, "r²SCAN": 0.67, "r²SCAN+rVV10": 0.65, "RPBE": 0.71}, {"member": "F", "note": "In HSE06 and r²SCAN the top still has the start's bonds unstretched. They change between other images, where a top of their own wasn't climbed, and could be higher.", "HSE06": 1.02, "HISS": 1.02, "r²SCAN": 1.0, "r²SCAN+rVV10": 1.0, "RPBE": 1.11}, {"member": "H", "note": "In r²SCAN another route's end, with the products placed otherwise, lies 0.62 eV under this one's, so the barrier from there is that much higher.", "HSE06": 1.49, "HISS": 1.68, "r²SCAN": 1.48, "r²SCAN+rVV10": 1.47, "RPBE": 1.32}], "agreement": {"margin": 0.05, "all methods": {"on_each_member's_sign": {"agree": 3, "disagree": 0}, "on_each_pair's_order": {"agree": 3, "disagree": 0}}, "HISS against HSE06": {"on_each_member's_sign": {"agree": 3, "disagree": 0}, "on_each_pair's_order": {"agree": 3, "disagree": 0}, "mean_difference": 0.0933, "mean_absolute_difference_as_percent_of_the_mean_size": 8.8, "mean_absolute_difference_in_changes_between_members_as_percent_of_their_mean_size": 23.2}, "r²SCAN against HSE06": {"on_each_member's_sign": {"agree": 3, "disagree": 0}, "on_each_pair's_order": {"agree": 3, "disagree": 0}, "mean_difference": -0.01, "mean_absolute_difference_as_percent_of_the_mean_size": 0.9, "mean_absolute_difference_in_changes_between_members_as_percent_of_their_mean_size": 2.4}, "r²SCAN+rVV10 against HSE06": {"on_each_member's_sign": {"agree": 3, "disagree": 0}, "on_each_pair's_order": {"agree": 3, "disagree": 0}, "mean_difference": -0.02, "mean_absolute_difference_as_percent_of_the_mean_size": 1.9, "mean_absolute_difference_in_changes_between_members_as_percent_of_their_mean_size": 0.0}, "RPBE against HSE06": {"on_each_member's_sign": {"agree": 3, "disagree": 0}, "on_each_pair's_order": {"agree": 3, "disagree": 0}, "mean_difference": -0.0133, "mean_absolute_difference_as_percent_of_the_mean_size": 9.4, "mean_absolute_difference_in_changes_between_members_as_percent_of_their_mean_size": 31.7}}}, {"quantity": "the reaction energy, in eV", "methods_and_checks": [{"for": ["Cl", "F"], "about": "Plane-wave PAW DFT, with waves that fade out about a cutoff of 510 eV and end at 561, the one k-point (¼, ¼, ¼) and 0.01 eV of Gaussian smearing. A learned potential proposed each route, and r²SCAN and HSE06 each relaxed its ends and its elastic band, unless a member's note says otherwise. The other hybrids are single points on HSE06's path, and the other functionals on r²SCAN's. Each member has its own lowest route, so the partner atoms can differ, as well as what the series changes. A route has a start and an end. Each is this route's own local minimum, with the reactants or the products side by side, and their lowest form can lie well under it. A site alone was relaxed once from the clean stack's structure, with no search for lower forms. Against 10 measured activation energies of H₂'s reaction with dangling bonds and of the H's loss, with zero-point terms, HSE06 was 0.35 eV off on average (16% of their size). That missed our marks, but beat predicting no change between like cases. The others' mean misses were: HISS 0.36 eV (17%), r²SCAN 0.39 eV (18%). At the Si and Ge of a channel, its barriers counted from H₂ in the gas were on average 0.33 eV too low (21%), and its energies to free an H atom 0.48 eV too high (18%). Some of the measured barriers count from H₂ dissolved in the oxide, which could move that first error by 0.1 eV (6%) either way. Those are all in Si, SiGe, SiC or SiO₂, and no other material's, passivant's or step's energy was checked. On SiO₂ on strained Si₀.₇₅Ge₀.₂₅(001): The disorder of so small a cell leaves a built-in field of about 0.5 V/nm in the film, in HSE06, which shifts its levels with depth. The alloy's order has two planes of pure Si and two of half Ge in turn, which a trend with depth will follow. The three planes beside interface 2 have no Ge."}, {"for": ["H"], "about": "Plane-wave PAW DFT, with waves that fade out about a cutoff of 510 eV and end at 561, the one k-point (¼, ¼, ¼) and 0.01 eV of Gaussian smearing. A learned potential proposed each route, and r²SCAN and HSE06 each relaxed its ends and its elastic band, unless a member's note says otherwise. The other hybrids are single points on HSE06's path, and the other functionals on r²SCAN's. Each member has its own lowest route, so the partner atoms can differ, as well as what the series changes. A route has a start and an end. Each is this route's own local minimum, with the reactants or the products side by side, and their lowest form can lie well under it. Against 10 measured activation energies of H₂'s reaction with dangling bonds and of the H's loss, with zero-point terms, HSE06 was 0.35 eV off on average (16% of their size). That missed our marks, but beat predicting no change between like cases. The others' mean misses were: HISS 0.36 eV (17%), r²SCAN 0.39 eV (18%). At the Si and Ge of a channel, its barriers counted from H₂ in the gas were on average 0.33 eV too low (21%), and its energies to free an H atom 0.48 eV too high (18%). Some of the measured barriers count from H₂ dissolved in the oxide, which could move that first error by 0.1 eV (6%) either way. Those are all in Si, SiGe, SiC or SiO₂, and no other material's, passivant's or step's energy was checked. On SiO₂ on strained Si₀.₇₅Ge₀.₂₅(001): The disorder of so small a cell leaves a built-in field of about 0.5 V/nm in the film, in HSE06, which shifts its levels with depth. The alloy's order has two planes of pure Si and two of half Ge in turn, which a trend with depth will follow. The three planes beside interface 2 have no Ge."}], "members": [{"member": "Cl", "note": "In r²SCAN the program warned that an end may lie above its minimum, which would make the barrier from it too low.", "HSE06": 0.57, "HISS": 0.55, "r²SCAN": 0.51, "r²SCAN+rVV10": 0.49, "RPBE": 0.71}, {"member": "F", "note": "In HSE06 and r²SCAN the top still has the start's bonds unstretched. They change between other images, where a top of their own wasn't climbed, and could be higher.", "HSE06": 0.35, "HISS": 0.41, "r²SCAN": 0.39, "r²SCAN+rVV10": 0.39, "RPBE": 0.33}, {"member": "H", "note": "In r²SCAN another route's end, with the products placed otherwise, lies 0.62 eV under this one's, so the barrier from there is that much higher.", "HSE06": 0.65, "HISS": 0.67, "r²SCAN": 0.59, "r²SCAN+rVV10": 0.59, "RPBE": 0.65}], "agreement": {"margin": 0.05, "all methods": {"on_each_member's_sign": {"agree": 3, "disagree": 0}, "on_each_pair's_order": {"agree": 2, "disagree": 1}}, "HISS against HSE06": {"on_each_member's_sign": {"agree": 3, "disagree": 0}, "on_each_pair's_order": {"agree": 3, "disagree": 0}, "mean_difference": 0.02, "mean_absolute_difference_as_percent_of_the_mean_size": 6.4, "mean_absolute_difference_in_changes_between_members_as_percent_of_their_mean_size": 26.7}, "r²SCAN against HSE06": {"on_each_member's_sign": {"agree": 3, "disagree": 0}, "on_each_pair's_order": {"agree": 3, "disagree": 0}, "mean_difference": -0.0267, "mean_absolute_difference_as_percent_of_the_mean_size": 10.2, "mean_absolute_difference_in_changes_between_members_as_percent_of_their_mean_size": 33.3}, "r²SCAN+rVV10 against HSE06": {"on_each_member's_sign": {"agree": 3, "disagree": 0}, "on_each_pair's_order": {"agree": 3, "disagree": 0}, "mean_difference": -0.0333, "mean_absolute_difference_as_percent_of_the_mean_size": 11.5, "mean_absolute_difference_in_changes_between_members_as_percent_of_their_mean_size": 40.0}, "RPBE against HSE06": {"on_each_member's_sign": {"agree": 3, "disagree": 0}, "on_each_pair's_order": {"agree": 2, "disagree": 1}, "mean_difference": 0.04, "mean_absolute_difference_as_percent_of_the_mean_size": 10.2, "mean_absolute_difference_in_changes_between_members_as_percent_of_their_mean_size": 53.3}}}, {"quantity": "the top's height over the separated reactants, with the site neutral, any molecule in the gas and any carrier at the band edge of Si₀.₇₅Ge₀.₂₅, in eV", "methods_and_checks": [{"for": ["Cl", "F"], "about": "Plane-wave PAW DFT, with waves that fade out about a cutoff of 510 eV and end at 561, the one k-point (¼, ¼, ¼) and 0.01 eV of Gaussian smearing. A learned potential proposed each route, and r²SCAN and HSE06 each relaxed its ends and its elastic band, unless a member's note says otherwise. The other hybrids are single points on HSE06's path, and the other functionals on r²SCAN's. Each member has its own lowest route, so the partner atoms can differ, as well as what the series changes. A route has a start and an end. Each is this route's own local minimum, with the reactants or the products side by side, and their lowest form can lie well under it. A site alone was relaxed once from the clean stack's structure, with no search for lower forms. Against 10 measured activation energies of H₂'s reaction with dangling bonds and of the H's loss, with zero-point terms, HSE06 was 0.35 eV off on average (16% of their size). That missed our marks, but beat predicting no change between like cases. The others' mean misses were: HISS 0.36 eV (17%), r²SCAN 0.39 eV (18%). At the Si and Ge of a channel, its barriers counted from H₂ in the gas were on average 0.33 eV too low (21%), and its energies to free an H atom 0.48 eV too high (18%). Some of the measured barriers count from H₂ dissolved in the oxide, which could move that first error by 0.1 eV (6%) either way. Those are all in Si, SiGe, SiC or SiO₂, and no other material's, passivant's or step's energy was checked. On SiO₂ on strained Si₀.₇₅Ge₀.₂₅(001): The disorder of so small a cell leaves a built-in field of about 0.5 V/nm in the film, in HSE06, which shifts its levels with depth. The alloy's order has two planes of pure Si and two of half Ge in turn, which a trend with depth will follow. The three planes beside interface 2 have no Ge."}, {"for": ["H"], "about": "Plane-wave PAW DFT, with waves that fade out about a cutoff of 510 eV and end at 561, the one k-point (¼, ¼, ¼) and 0.01 eV of Gaussian smearing. A learned potential proposed each route, and r²SCAN and HSE06 each relaxed its ends and its elastic band, unless a member's note says otherwise. The other hybrids are single points on HSE06's path, and the other functionals on r²SCAN's. Each member has its own lowest route, so the partner atoms can differ, as well as what the series changes. A route has a start and an end. Each is this route's own local minimum, with the reactants or the products side by side, and their lowest form can lie well under it. Against 10 measured activation energies of H₂'s reaction with dangling bonds and of the H's loss, with zero-point terms, HSE06 was 0.35 eV off on average (16% of their size). That missed our marks, but beat predicting no change between like cases. The others' mean misses were: HISS 0.36 eV (17%), r²SCAN 0.39 eV (18%). At the Si and Ge of a channel, its barriers counted from H₂ in the gas were on average 0.33 eV too low (21%), and its energies to free an H atom 0.48 eV too high (18%). Some of the measured barriers count from H₂ dissolved in the oxide, which could move that first error by 0.1 eV (6%) either way. Those are all in Si, SiGe, SiC or SiO₂, and no other material's, passivant's or step's energy was checked. On SiO₂ on strained Si₀.₇₅Ge₀.₂₅(001): The disorder of so small a cell leaves a built-in field of about 0.5 V/nm in the film, in HSE06, which shifts its levels with depth. The alloy's order has two planes of pure Si and two of half Ge in turn, which a trend with depth will follow. The three planes beside interface 2 have no Ge."}], "members": [{"member": "Cl", "note": "In r²SCAN the program warned that an end may lie above its minimum, which would make the barrier from it too low.", "HSE06": 1.11, "HISS": 1.13, "r²SCAN": 0.84, "r²SCAN+rVV10": 0.61, "RPBE": 1.56}, {"member": "F", "note": "In HSE06 and r²SCAN the top still has the start's bonds unstretched. They change between other images, where a top of their own wasn't climbed, and could be higher.", "HSE06": 1.42, "HISS": 1.39, "r²SCAN": 1.19, "r²SCAN+rVV10": 0.97, "RPBE": 1.96}, {"member": "H", "note": "In r²SCAN another route's end, with the products placed otherwise, lies 0.62 eV under this one's, so the barrier from there is that much higher.", "HSE06": 2.16, "HISS": 2.27, "r²SCAN": 1.86, "r²SCAN+rVV10": 1.64, "RPBE": 2.46}], "agreement": {"margin": 0.05, "all methods": {"on_each_member's_sign": {"agree": 3, "disagree": 0}, "on_each_pair's_order": {"agree": 3, "disagree": 0}}, "HISS against HSE06": {"on_each_member's_sign": {"agree": 3, "disagree": 0}, "on_each_pair's_order": {"agree": 3, "disagree": 0}, "mean_difference": 0.0333, "mean_absolute_difference_as_percent_of_the_mean_size": 3.4, "mean_absolute_difference_in_changes_between_members_as_percent_of_their_mean_size": 13.3}, "r²SCAN against HSE06": {"on_each_member's_sign": {"agree": 3, "disagree": 0}, "on_each_pair's_order": {"agree": 3, "disagree": 0}, "mean_difference": -0.267, "mean_absolute_difference_as_percent_of_the_mean_size": 17.1, "mean_absolute_difference_in_changes_between_members_as_percent_of_their_mean_size": 6.7}, "r²SCAN+rVV10 against HSE06": {"on_each_member's_sign": {"agree": 3, "disagree": 0}, "on_each_pair's_order": {"agree": 3, "disagree": 0}, "mean_difference": -0.49, "mean_absolute_difference_as_percent_of_the_mean_size": 31.3, "mean_absolute_difference_in_changes_between_members_as_percent_of_their_mean_size": 6.7}, "RPBE against HSE06": {"on_each_member's_sign": {"agree": 3, "disagree": 0}, "on_each_pair's_order": {"agree": 3, "disagree": 0}, "mean_difference": 0.43, "mean_absolute_difference_as_percent_of_the_mean_size": 27.5, "mean_absolute_difference_in_changes_between_members_as_percent_of_their_mean_size": 22.9}}}]}